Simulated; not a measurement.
{"formula": "Tb2Os3Si5", "space_group": "P4/mnc", "property": "orbital make-up of the electronic states", "method": {"name": "r²SCAN, with Löwdin's projections of the states", "program": "our DFT code", "known_error": "In our tests on 61 crystals, our DFT code and VASP agreed within 0.05 eV on a centre and 1 point on a share nine times in ten, but another choice of orbitals often changes a share by 10 to 60% of itself, and typically moves a centre by 0.1 eV, or by 0.3 for an early metal's d and 0.7 for a metal's p."}, "notes": ["Our DFT code projects the states on free atoms' orbitals, made orthogonal by Löwdin's method, and our own script averages over energy, so counts and shares are approximate.", "A shell's centre is the mean energy of the middle 80% of its filled states, over all its element's atoms, and its marks are the means around their 10% and 90% points. Its count includes its share of the bonds, so a formally empty shell has one too.", "Energies are from the Fermi level, and states are counted down to −12 eV, or −17 for Tb 5d and Si 3p. A shell may have gaps between its marks, so its centre is a mean and needn't be a level. Weight in a distant band can pull a mark far out, and the centre too.", "Densities of states are of both spins, and are converged to about 5%, except beside narrow peaks and in dips. Those at the Fermi level are averaged over about 0.1 eV, so beside a steep edge they take in its tail.", "The rest of the states lies in shells that aren't named, such as most elements' outer s, or in no orbital, as between the atoms. Most metals' empty p shells aren't projected on, so their neighbours' counts and shares take in part of that weight.", "The d shell of Tb is wide enough to take in part of the neighbours' states, so its weight in the filled states and at the Fermi level can be too high.", "These states are calculated without spin–orbit coupling, which would split Os 5d.", "The remaining notes are on the crystal's structure and ground state.", "Tb is calculated as trivalent, with its 4f electrons held in the core, so their moment and levels are left out. Its PAW file is pslibrary's, regenerated with an added f projector that was set by agreement with VASP.", "The ground state's values with spin–orbit coupling are our DFT code's without it, plus the changes that VASP finds in r²SCAN, since our DFT code can't add it with our PAW files that hold 4f electrons in the core."], "caution": "The crystal's structure or ground state is in some doubt; see the notes after the results.", "structure": {"cell": {"a": 10.698, "c": 5.679}, "sites": [["Tb", "8h", 0.0715, 0.2356, 0], ["Os", "4d", 0, 0.5, 0.25], ["Os", "8h", 0.3539, 0.6262, 0], ["Si", "4e", 0, 0, 0.2598], ["Si", "8g", 0.1727, 0.6727, 0.25], ["Si", "8h", 0.1795, 0.4752, 0]], "relaxed_in": "r²SCAN", "starting_structure": "a calculated one from the Materials Project"}, "values": {"filled_shells": {"Tb 5d": {"electrons_per_atom": 2.4, "centre_eV": -3.12, "lower_mark_eV": -8.1, "upper_mark_eV": -0.5}, "Os 5d": {"electrons_per_atom": 7.2, "centre_eV": -3.22, "lower_mark_eV": -6.3, "upper_mark_eV": -1.0}, "Si 3p": {"electrons_per_atom": 2.7, "centre_eV": -4.3, "lower_mark_eV": -8.4, "upper_mark_eV": -1.3}}, "states_at_the_fermi_level_per_eV_per_atom": 0.26, "mean_states_per_eV_per_atom_in_ranges_from_the_fermi_level": {"−1.5 to 0 eV": 0.46, "−0.3 to 0 eV": 0.37, "0 to 0.3 eV": 0.28, "0 to 1.5 eV": 0.31}, "shares_at_the_fermi_level_percent": {"Os 5d": 43, "Si 3p": 25, "Tb 5d": 23, "the rest": 9}, "states_at_the_fermi_level_per_eV_per_atom_of_its_element": {"Tb 5d": 0.3, "Os 5d": 0.37, "Si 3p": 0.13}}, "ground_state": {"method": "r²SCAN", "program": "our DFT code", "energy_above_hull_meV_per_atom": 0, "magnetic_order_without_4f_moments": "none"}, "notes_on_the_results": {"notes": ["Within 1.5 eV of the Fermi level the density of states, per eV and atom and averaged over about 0.1 eV, is highest (0.89) at the lower end of that range. Within 1.5 eV of the Fermi level it is lowest (0.15) at +0.55 eV.", "The remaining notes are on the crystal's structure and ground state.", "Learned potentials relaxed some other structures of this formula and put them higher, and DFT didn't calculate them, so one may still be lower."]}, "run_times": {"this_property": ["Our DFT code, r²SCAN single point with density of states (40 atoms, 96 k-points, 432-point k-mesh for the density of states): 2.0 min on 16 vCPUs (AMD EPYC)."]}}